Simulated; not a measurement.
{"formula": "HfZrO4", "space_group": "P2_1", "property": "a dopant's or impurity's charge states, levels and formation energy", "of": {"defect": "Ca on Zr's site"}, "series": ["Guests on Zr's site in HfZrO4 (P2_1)", "Ca on Zr's site in different crystals"], "results": {"r²SCAN": {"method": {"name": "r²SCAN supercell at one k-point, searched from several starting structures in PBEsol, corrected for its size, and set against HSE06's band edges, with the energies of the states that are stable or nearly so from a larger supercell of 192 atoms", "program": "VASP 6.6.1 for the supercells and the alignment of the band edges, and our DFT code for the host's permittivities, gap in HSE06 and competing phases, with our own scripts for the search, the relaxations and the size correction", "known_error": "As it's run here, against 16 measured levels of s and p elements on a site (12 in Si or Ge), this method was 0.09 eV off on average, or 7% of the gap (34% at worst), where guessing mid-gap is 31% off. That passed our mark. It gave no value for 2 more. The tests of the method as it's run here weren't blind: the calculation, and our rules for which values count, were refined after results on those cases had been seen, though nothing was fitted to them. Localised holes have come out as much as 0.8 eV too deep, which for Zn in Ga₂O₃ was 108% of the measured depth. Formation energies were checked only for 8 interstitial 3d metals in Si, and were 0.43 eV (16%) from measured ones on average, and mostly too low.", "formation_energies": "They are VASP's, all shifted by under 0.01 eV, which is our DFT code's difference from it on single points at a charge of −2, each with its own elements. That is because VASP's PAW files here are lighter."}, "values": {"host_band_gap_in_HSE06_eV": 5.71, "stable_charges": [0, -1, -2], "further_charges_may_be_stable": true, "transition_levels": [{"charges": "0/-1", "above_valence_band_eV": null, "below_conduction_band_eV": null}, {"charges": "-1/-2", "rests_on": "the carrier's orbital in the distorted cell without it, which avoids self-interaction", "above_valence_band_eV": 1.04, "below_conduction_band_eV": 4.66, "kind": "hole localised at the defect"}], "formation_energy_with_fermi_level_at_valence_band_top_eV": {"0": 3.55, "-1": 4.39, "-2": 5.43}, "formation_energy_with_fermi_level_in_mid_gap_eV": -0.28, "growth_for_these_energies": {"favours_the_defect": "most", "chemical_potentials_from_elements_at_0_K_eV": {"Ca": -5.74, "Zr": -9.04}, "in_equilibrium_with": ["the phases into which the crystal would decompose, in its place", "O₂ gas at 1000 K and 1 bar", "solid CaHfO₃ from the Materials Project", "solid ZrO₂ from the Materials Project", "solid HfO₂ from the Materials Project"]}, "unpaired_electrons": {"0": 0, "-1": 1, "-2": 0}, "capture_of_a_carrier": {"charge_before": -1, "captures": "electron", "zero_phonon_line_eV": 4.66, "relaxation_energy_eV": 1.11, "mean_phonon_energy_meV": 54, "huang_rhys_factor": 20.5, "classical_barrier_to_nonradiative_capture_eV": 2.84, "emission_peak_if_radiative_eV": 3.55, "emission_width_at_300_K_eV": 0.65}}, "bader_charges": {"method": "Bader's partition of r²SCAN's density in our DFT code, on VASP's structures and spins, in units of e. They are usually much smaller than formal charges.", "by_the_cell's_charge": {"0": {"guest": 1.56, "atom_that_it_replaces": 2.69, "nearest_neighbours": [{"element": "O", "count": 7, "mean_charge": -1.18, "in_the_perfect_crystal": -1.36}]}, "−2": {"guest": 1.58, "atom_that_it_replaces": 2.69, "nearest_neighbours": [{"element": "O", "count": 7, "mean_charge": -1.36, "in_the_perfect_crystal": -1.36}]}}}, "second_code": {"method": "Our DFT code repeated the stable states in r²SCAN as single points on VASP's structures and spins, with its own PAW files and its own energies of the elements. It then searched each for a lower electronic state, with the spin free and the atoms held. The structures, the band edges, any change in a larger supercell and any hydrogen-like estimate are taken from the first calculation, so those aren't checked. For a localised carrier only the closed shell at its structure was repeated, since its energy is taken from that.", "levels_above_valence_band": {"(−1/−2)": {"VASP_eV": 1.04, "dft_eV": 1.05, "difference_as_percent_of_the_gap": 0.2}}, "formation_energy_from_the_elements_in_mid_gap": {"VASP_eV": 3.03, "dft_eV": 3.03, "difference_as_percent": 0.1}, "search_by_charge": {"0": "It found no state more than 0.05 eV lower.", "−2": "It found no state more than 0.05 eV lower."}}}, "HSE06": {"method": {"name": "HSE06 supercell at one k-point, with the atoms relaxed from where r²SCAN left them after a search in PBEsol, and corrected for its size, with r²SCAN's changes of energy in a larger supercell of 192 atoms", "program": "Our DFT code, after the semilocal runs in VASP 6.6.1, with our own scripts for the search, the relaxations and the size correction", "known_error": "As it's run here, against 18 measured levels of s and p elements on a site (13 in Si or Ge), this method was 0.08 eV off on average, or 9% of the gap (36% at worst), and mostly too high, where guessing mid-gap is 32% off. That passed our mark. The tests of the method as it's run here weren't blind: the calculation, and our rules for which values count, were refined after results on those cases had been seen, though nothing was fitted to them. It usually binds a localised hole less deeply than the study in r²SCAN does."}, "values": {"host_band_gap_eV": 5.74, "stable_charges": [0, -2], "further_charges_may_be_stable": true, "transition_levels": [{"charges": "0/-2", "above_valence_band_eV": 1.1, "below_conduction_band_eV": 4.64}]}, "second_code": {"method": "For a random sample, VASP repeated this study in HSE06 with its own PAW files, from the same structures of r²SCAN's, which it relaxed. It shares the host's gap, the step from the supercell's k-point to the valence-band top, the permittivity and r²SCAN's changes in a larger supercell. It tried only the spins that r²SCAN had, and made no search for a lower state.", "levels_above_valence_band": {"(0/−2)": {"dft_eV": 1.1, "VASP_eV": 1.07, "difference_as_percent_of_the_gap": -0.6}}, "formation_energy_from_the_elements_in_mid_gap": {"dft_eV": 3.23, "VASP_eV": 3.2, "difference_as_percent": -0.9}}}, "DD-RSH-CAM": {"method": {"name": "DD-RSH-CAM supercell at one k-point, with the atoms relaxed from where r²SCAN left them after a search in PBEsol, and corrected for its size, with r²SCAN's changes of energy in a larger supercell of 192 atoms", "program": "Our DFT code, after the semilocal runs in VASP 6.6.1, with our own scripts for the search, the relaxations and the size correction", "known_error": "As it's run here, against 16 measured levels of s and p elements on a site (13 in Si or Ge), this method was 0.10 eV off on average, or 10% of the gap (42% at worst), and mostly too high, where guessing mid-gap is 31% off. That passed our mark. It gave no value for 2 more. The tests of the method as it's run here weren't blind: the calculation, and our rules for which values count, were refined after results on those cases had been seen, though nothing was fitted to them. Localised holes have come out over 1 eV too deep, which for Li in MgO is over 150% of the measured depth."}, "values": {"host_band_gap_eV": 6.72, "stable_charges": [0, -2], "further_charges_may_be_stable": true, "transition_levels": [{"charges": "0/-2", "above_valence_band_eV": 1.8, "below_conduction_band_eV": 4.92}]}, "second_code": {"method": "For a random sample, VASP repeated this study in DD-RSH-CAM with its own PAW files, from the same structures of r²SCAN's, which it relaxed. It shares the host's gap, the step from the supercell's k-point to the valence-band top, the permittivity and r²SCAN's changes in a larger supercell. It tried only the spins that r²SCAN had, and made no search for a lower state.", "levels_above_valence_band": {"(0/−2)": {"dft_eV": 1.8, "VASP_eV": 1.76, "difference_as_percent_of_the_gap": -0.6}}}}}, "formation_energy_from_the_elements_in_mid_gap": {"about": "The guest comes from its element at 0 K, and any atom that it replaces returns to its own, so no compound limits their chemical potentials. The Fermi level is in the middle of HSE06's gap, and each method has its own lowest charge there. The elements have r²SCAN's structures and magnetic orders in each method, but for weak moments and moves worth under 0.05 eV, and any change that r²SCAN found in a larger supercell is added in each. Unless it's noted otherwise, the r²SCAN and rev-vdW-DF2 values are VASP's, shifted by our DFT code's difference from it on single points in r²SCAN. The HSE06 value comes from the same code and supercells as its levels, with no dispersion forces. The rev-vdW-DF2 value comes from single points in VASP on r²SCAN's structures and spins, at each charge within 0.5 eV of the lowest in r²SCAN. HSE06's and rev-vdW-DF2's formation energies haven't been checked against measurements. HSE06's value rests on elemental Zr, and a hybrid is poorly suited to a metal with partly filled d bands.", "r²SCAN": {"program": "VASP, shifted towards our DFT code", "charge": -2, "energy_eV": 3.03}, "HSE06": {"program": "our DFT code", "charge": -2, "energy_eV": 3.23, "by_charge_with_fermi_level_at_valence_band_top_eV": {"0": 6.76, "−2": 8.97}}, "rev-vdW-DF2": {"program": "VASP, shifted towards our DFT code", "charge": -2, "energy_eV": 2.63}, "agreement": {"on_the_sign": "they agree", "spread_eV": 0.6, "spread_as_percent_of_the_mean_size": 20}}, "explaining_quantities": {"about": "These are for the first supercell, and the charges that came out stable, except those whose energy is only an estimate. Each functional relaxes from the last one's structure, and stops once it's predicted to gain under 8 meV more (16 in r²SCAN, after its first step), so distances may be a few hundredths of an Å off its own minimum, or still the last one's. One k-point can split bonds that should be equal, by as much as 6% for a soft centre in a narrow gap, and so a splitting of that size doesn't show a real distortion. A guest's move off its site may be false too. Orbitals are Kohn–Sham ones at the supercell's one k-point, which misses the band edges, and count from that functional's own valence-band top with no correction for the cell's charge, so they aren't transition levels. The nearest atoms needn't all be bonded.", "host_band_edges_on_r²SCAN's_structure_with_the_mean_potentials_aligned": {"r²SCAN": {"valence_band_top_eV": 0.0, "conduction_band_bottom_eV": 4.57}, "HSE06": {"valence_band_top_eV": -0.73, "conduction_band_bottom_eV": 4.98}}, "host_static_permittivity_in_r²SCAN_principal_values": [20.5, 24.6, 25.8], "r²SCAN": {"moments_and_shares": "within VASP's atomic spheres", "nearest_atoms_of_the_replaced_atom_Å": {"O": [2.04, 2.14, 2.14, 2.15, 2.17, 2.27, 2.27]}, "by_charge": {"0": {"no_atom_moved_in_this_functional": true, "nearest_atoms_Å": {"O": [2.25, 2.33, 2.36, 2.36, 2.37]}, "guest_off_its_site_Å": 0.24, "largest_move_of_a_host_atom_Å": 0.93, "the_cell's_moment_μB": 0, "highest_filled_orbital": {"eV": -0.05, "percent_on_the_guest": 0}, "lowest_empty_orbital": {"eV": 3.66, "percent_on_the_guest": 0}}, "-1": {"nearest_atoms_Å": {"O": [2.24, 2.24, 2.32, 2.32, 2.32, 2.34, 2.4]}, "guest_off_its_site_Å": 0.07, "largest_move_of_a_host_atom_Å": 0.22, "percent_of_the_trapped_carrier_on_the_guest": 1}, "-2": {"no_atom_moved_in_this_functional": true, "nearest_atoms_Å": {"O": [2.18, 2.25, 2.33, 2.33, 2.35, 2.38, 2.41]}, "guest_off_its_site_Å": 0.05, "largest_move_of_a_host_atom_Å": 0.22, "the_cell's_moment_μB": 0, "highest_filled_orbital": {"eV": 0.01, "percent_on_the_guest": 0}, "lowest_empty_orbital": {"eV": 4.64, "percent_on_the_guest": 0}}}}, "HSE06": {"moments_and_shares": "Hirshfeld's and Voronoi's, in our DFT code", "nearest_atoms_of_the_replaced_atom_Å": {"O": [2.04, 2.14, 2.15, 2.16, 2.25, 2.26]}, "by_charge": {"0": {"nearest_atoms_Å": {"O": [2.14, 2.25, 2.33, 2.36, 2.36, 2.36]}, "guest_off_its_site_Å": 0.24, "largest_move_of_a_host_atom_Å": 0.95, "the_cell's_moment_μB": 0, "highest_filled_orbital": {"eV": -0.06, "percent_on_the_guest": 0}, "lowest_empty_orbital": {"eV": 5.44, "percent_on_the_guest": 1}}, "-2": {"nearest_atoms_Å": {"O": [2.19, 2.25, 2.32, 2.33, 2.36, 2.37, 2.41]}, "guest_off_its_site_Å": 0.05, "largest_move_of_a_host_atom_Å": 0.23, "the_cell's_moment_μB": 0, "highest_filled_orbital": {"eV": -0.04, "percent_on_the_guest": 0}, "lowest_empty_orbital": {"eV": 5.81, "percent_on_the_guest": 0}}}}, "DD-RSH-CAM": {"moments_and_shares": "Hirshfeld's and Voronoi's, in our DFT code", "nearest_atoms_of_the_replaced_atom_Å": {"O": [2.03, 2.12, 2.12, 2.16, 2.25, 2.29]}, "by_charge": {"0": {"nearest_atoms_Å": {"O": [2.12, 2.14, 2.25, 2.33, 2.34, 2.37, 2.38]}, "guest_off_its_site_Å": 0.24, "largest_move_of_a_host_atom_Å": 1.0, "the_cell's_moment_μB": 0, "highest_filled_orbital": {"eV": -0.06, "percent_on_the_guest": 0}, "lowest_empty_orbital": {"eV": 6.62, "percent_on_the_guest": 1}}, "-2": {"nearest_atoms_Å": {"O": [2.2, 2.25, 2.32, 2.33, 2.35, 2.37, 2.44]}, "guest_off_its_site_Å": 0.06, "largest_move_of_a_host_atom_Å": 0.23, "the_cell's_moment_μB": 0, "highest_filled_orbital": {"eV": 0.0, "percent_on_the_guest": 0}, "lowest_empty_orbital": {"eV": 6.81, "percent_on_the_guest": 0}}}}}, "structure": {"host": {"relaxed_in": "r²SCAN", "relaxed_by": "our DFT code", "cell": {"a": 5.051, "b": 5.078, "c": 5.266, "beta": 90.03}, "sites": [["Hf", "2a", 0.2324, 0, 0.032], ["Zr", "2a", 0.234, 0.501, 0.4687], ["O", "2a", 0.0368, 0.2497, 0.7328], ["O", "2a", 0.0386, 0.7501, 0.7708], ["O", "2a", 0.428, 0.1385, 0.3663], ["O", "2a", 0.4337, 0.6431, 0.1328]], "starting_structure": "an ordered model of a disordered alloy, made by putting other elements into a structure from the Materials Project or the Crystallography Open Database and relaxing it with the learned potential PET-OMat"}, "defect_in_r²SCAN": {"supercell_vectors_Å": [[-0.005, 0.0, 10.532], [10.099, 0.0, 5.265], [-0.002, 10.155, 5.266]], "the_16_nearest_atoms_from_the_guest_by_charge_Å": {"0": [["O", 1.88, 0.98, -0.13], ["O", -0.94, -1.24, 1.45], ["O", -1.29, -1.21, -1.4], ["O", -1.26, 1.49, -1.27], ["O", -0.89, 1.47, 1.61], ["O", 1.44, 0.99, -1.58], ["O", 1.13, -1.98, -0.65], ["O", 1.79, -1.54, 1.95], ["Zr", -2.19, -2.42, 0.25], ["O", -3.11, 0.81, 0.76], ["Hf", -2.17, 0.13, 2.57], ["Hf", 0.16, -2.42, -2.37], ["Zr", -2.15, 2.67, 0.24], ["Hf", -2.15, 0.15, -2.7], ["Hf", 0.1, 2.75, -2.37], ["O", 1.23, 0.88, 3.32]], "-1": [["O", 1.85, 0.82, 0.96], ["O", -1.03, -1.29, 1.51], ["O", 1.12, 0.86, -1.83], ["O", -1.41, -1.3, -1.3], ["O", -1.44, 1.39, -1.18], ["O", 1.04, -2.01, -0.57], ["O", -1.03, 1.38, 1.67], ["O", 1.73, -1.76, 2.1], ["Hf", 0.03, -2.51, -2.27], ["Zr", -2.3, -2.48, 0.35], ["Hf", 0.04, 2.56, -2.28], ["Zr", -2.28, 2.57, 0.33], ["Hf", -2.28, 0.05, -2.61], ["O", -3.3, 0.74, 0.88], ["Hf", -2.3, 0.04, 2.64], ["O", 1.05, 3.32, -0.54]], "-2": [["O", 1.82, 0.8, 0.9], ["O", -1.1, -1.3, 1.47], ["O", 1.07, 0.88, -1.87], ["O", 0.97, -2.03, -0.61], ["O", -1.49, 1.37, -1.2], ["O", -1.47, -1.31, -1.33], ["O", -1.11, 1.36, 1.65], ["O", 1.63, -1.76, 2.06], ["Hf", -0.04, -2.52, -2.31], ["Hf", -0.03, 2.56, -2.31], ["Zr", -2.37, -2.49, 0.31], ["Zr", -2.36, 2.55, 0.29], ["O", 0.96, 3.32, -0.58], ["Hf", -2.38, 0.02, 2.6], ["Hf", -2.35, 0.04, -2.64], ["O", -3.38, 0.71, 0.84]]}}}, "notes": {"on all the methods": ["Charges from 0 to −2 were calculated, in a supercell of 96 atoms whose images lie 10.5 Å apart. There, at one mean-value k-point, away from Γ, VASP relaxed 42 defect structures with PBEsol, and then, with r²SCAN, the best at each charge that the defect held. A relaxation stops, often at its first step in the second functional, once it is predicted to gain under 4 meV more in the first or 8 meV in the second (16 after its first step), and that gain is counted. One that runs out of steps may have up to 50 meV left. The size correction (after Kumagai and Oba) uses a static permittivity of 20 to 26 by axis. Of the structures in PBEsol, 16 began from random distortions, at charges of 0 and −2, and twelve of these came to no usable end. Where PBEsol left other forms near the best there, the lowest few were relaxed in r²SCAN too. That stage found no clearly lower state that is counted.", "No run was made at a positive charge, since the search stops where PBEsol shows no level of the defect's own for more holes, so such a state isn't ruled out.", "This Ca has no valence electron left to give once the defect's charge is −2, so at 0 the further holes are on the host's atoms.", "Only the nearest neighbours are listed, so longer bonds may be left out.", "Every value leaves out spin–orbit coupling, which in r²SCAN narrows the host's gap by 0.03 eV (1%).", "The host was relaxed with its symmetry kept. On a coarser k-mesh that both codes took, VASP's gap with the supercell's PAW files differs from our DFT code's in HSE06 by −0.027 eV (−0.5%), and in DD-RSH-CAM by −0.045 eV (−0.7%). The conduction-band bottom is set by our DFT code's gap, so depths below it from VASP's cells would change by as much against VASP's own.", "DD-RSH-CAM's share of exact exchange comes from the electronic permittivity in r²SCAN, and wasn't made self-consistent. Fitted to the screening in the random-phase approximation on r²SCAN's bands, its inverse range is 1.51 Å⁻¹.", "The search can still miss a lower structure. In 91 settled defects of a random sample, twelve further random starting structures at each charge that they held lowered the least energy at some Fermi level by over 0.1 eV in 11, in r²SCAN's first supercell. The median of those falls was 0.4 eV (17% of the gap), and the largest 1.9 eV. Counting unstable charges too, 27 of 424 states fell by over 0.1 eV. This record's values include no such further random structures.", "To scale any error here, 0.1 eV is 1.8% of this crystal's gap in HSE06. The tests and other runs of ours that the methods' notes cite mostly used earlier builds of the programs."], "on r²SCAN": ["Aligned by the mean electrostatic potential, HSE06's valence-band top lies 0.73 eV below r²SCAN's, and its conduction-band bottom 0.41 eV above r²SCAN's, whose gap is 4.57 eV with the supercell's settings. Unless it is said below, a deep level stays put while those edges move, so its depth changes by that edge's shift.", "With r²SCAN, VASP also relaxed the states that are stable or nearly so in a larger supercell, of 192 atoms whose images lie 14.3 Å apart, and corrected them likewise. That changed their energies by −0.03 eV at 0, +0.01 eV at −1 with the hole trapped and −0.02 eV at −2. The results include those changes, while the structures and the relaxation that follows a capture are the first cell's. Any other charge takes the change of the nearest one that was repeated without a trapped carrier. Counting from the valence-band top, the first cell alone gave (0/−1) unsettled at 0.79 eV; (−1/−2) at 1.07 eV.", "The level (0/−1) isn't settled, since if the localised hole comes out too deep, it comes out too near the valence band. The crossing (0/−2) doesn't depend on that, and lies 0.94 eV above the valence-band top. At the level (−1/−2) the hole is localised on a single O (one with 1 Ca, 1 Hf and 1 Zr neighbours). Its energy is taken from the orbital that it empties, in the distorted cell with that orbital filled, since r²SCAN would spread it out, and moves with the valence-band top from r²SCAN to HSE06.", "At a charge of −2, it has 7 O at 2.18 to 2.41 Å, where Zr had 7 O at 2.04 to 2.26 Å. At a charge of −1 the defect has the localised hole. 68% of its orbital is on one O, with 11% on another O nearby. The first O's bond to Zr, of 2.02 Å, lengthens by 0.15 Å, its bond to Hf, of 2.03 Å, lengthens by 0.11 Å, and its bond to Ca, of 2.18 Å, lengthens by 0.05 Å.", "These energies put the crystal 19 meV per atom above its competing phases of other formulas, which is within the functional's error, so it is taken as level with them, which narrows the chemical potentials' range or fixes them.", "At a charge of −1 the defect can capture an electron from the conduction-band bottom, which frees 4.66 eV. The atoms then move, by 2.4 amu^½ Å in mass-weighted distance, and give 1.11 eV to phonons, so the emission peaks at 3.55 eV. Of that relaxation, 0.30 eV is the correction for the cell's size, mostly for the ions' polarisation beyond it. The motion and its forces are only those within the cell. By the forces that set off that motion, the phonons' mean energy is 54 meV, and so the Huang–Rhys factor is 21. That makes the band 0.58 eV wide at half its height in the cold, and 0.65 eV at 300 K. The two states' parabolas cross 2.8 eV up, which is the classical barrier to capture without light. Any error in HSE06's gap passes into these energies. Stiff modes rule the phonons' mean energy, so the Huang–Rhys factor is a lower bound. The electron is taken from its band's edge, though by this method it first traps itself in this crystal, by 0.38 eV, which would lower the zero-phonon line by as much. In our tests of an earlier version of this method in GaN, emission peaks were 0.15 to 0.9 eV too low, or 4 to 26% of its gap.", "By this method a hole also traps itself in the perfect crystal, by 0.58 eV, so no more than the rest of its depth binds it to the defect.", "These numbers aren't settled, and are only for information. Counted from the valence-band top, the runs put the level (0/−1) at 0.83 eV.", "O₂ is taken as no richer than at 1000 K and 1 bar, and all else is at 0 K. With the Fermi level less than 2.99 eV below the conduction-band bottom its energy is below zero, so it would form until it had pushed the Fermi level back.", "The charge −1 is stable by only 0.10 eV, which is within this method's error, so it may not be stable at all. HSE06 often makes so wide a gap too narrow, by a few tenths of an eV or, in the widest, by over 2 eV, so levels may lie further from one edge or both than is given, and one just inside the true gap may be missed. The edges' error also passes into the formation energies of charged states, and of those with a shallow or localised carrier.", "The chemical potentials rest on energies at 0 K in r²SCAN, by our DFT code, of the elements, the host and any competing phases, each relaxed within its symmetry and searched for lower magnetic states in small cells. Those phases were picked from lists of known and predicted crystals by earlier calculations and learned potentials' estimates, so one may have been missed. Unmeasured cells that seem to be only the host with a little of the guest weren't counted.", "The potentials depend on a compound of which our lists have no measured structure. If it isn't really so stable, the defect would usually cost less.", "Between the charges 0 and −2 this Ca's Bader charge changes by only 0.02 e, so the carriers that make that difference probably lie mostly on the host's atoms."], "on HSE06": ["Our DFT code then relaxed the perfect cell and four of the defect's structures in HSE06, on the same lattice. The perfect cell's atoms moved by up to 0.02 Å, which gained 0.13 eV, and the defect's structures were given the same moves beforehand. The valence-band top and the gap of 5.74 eV are HSE06's by our DFT code for the crystal's own cell, whose atoms were relaxed likewise, but on a k-mesh and with its symmetry kept. That widened the gap by 0.03 eV.", "At each structure's end our DFT code searched for a lower electronic state, with the net spin free. The atoms were held in that search, so it can miss a state that is lower only once they have moved. For the states that count it found none more than 0.03 eV lower.", "With r²SCAN, VASP also relaxed the states that are stable or nearly so in a larger supercell, of 192 atoms whose images lie 14.3 Å apart, and corrected them likewise. That changed their energies by −0.03 eV at 0, +0.01 eV at −1 and −0.02 eV at −2. HSE06 wasn't run in that cell, and its energies at those charges are given the same changes. Any other charge takes the change of the nearest one that was repeated without a trapped carrier. Where its own hole is spread and not trapped, that state takes the change of the one without it.", "As the Fermi level rises through the gap, the defect's charge goes from 0 to −2. (0/−2) lies 1.10 eV above the valence-band top and 4.64 eV below the conduction-band bottom. It takes more than one electron at once (negative U), and there the charge −1 lies 0.27 eV higher. No positive state was found to be stable in the gap.", "Counting from the valence-band top, the study from r²SCAN's energies, in HSE06's gap of 5.71 eV on r²SCAN's structure, has (0/−1) unsettled at 0.84 eV; (−1/−2) at 1.04 eV. That study's energy at a charge of −1 isn't plain r²SCAN's, whose self-interaction tends to spread a carrier. The trapped hole's energy is taken from its orbital, as calculated in the same structure without that carrier.", "At a charge of −2, it has 7 O at 2.19 to 2.41 Å, where Zr had 7 O at 2.03 to 2.26 Å.", "The defect's own relaxation in HSE06 gained 0.04 eV at 0, 0.02 eV at −1 and 0.01 eV at −2. With self-interaction taken out, the study in r²SCAN traps a hole 1.04 eV from the valence-band top, at a charge of −1. Methods can differ by half an eV or more on such a carrier, even on one structure.", "The following capture's numbers are only for information, and aren't settled, since one of its two states isn't counted as stable. At a charge of 0 the defect can capture an electron from the conduction-band bottom, which frees 4.36 eV. The atoms then move, by 6.0 amu^½ Å in mass-weighted distance, and give 4.36 eV to phonons, so the emission peaks at 0.00 eV. Of that relaxation, 0.28 eV is the correction for the cell's size, mostly for the ions' polarisation beyond it. The motion and its forces are only those within the cell. By the forces that set off that motion, the phonons' mean energy is 54 meV, and so the Huang–Rhys factor is 81. That makes the band 1.14 eV wide at half its height in the cold, and 1.29 eV at 300 K. The two states' parabolas cross 0.00 eV up, which is the classical barrier to capture without light. Any error in HSE06's gap passes into these energies. This capture is at the level (0/−1), 1.37 eV above the valence-band top and 4.36 eV below the conduction-band bottom. That isn't among the levels above, since the state at a charge of −1 misses being stable by 0.27 eV where it comes nearest. In that state, with one unpaired electron and 75% of the atoms' spin on one O, it has 7 O at 2.23 to 2.40 Å, where Zr had 7 O at 2.03 to 2.26 Å.", "HSE06 often makes so wide a gap too narrow, by a few tenths of an eV or, in the widest, by over 2 eV, so levels may lie further from one edge or both than is given, and one just inside the true gap may be missed."], "on DD-RSH-CAM": ["Our DFT code then relaxed the perfect cell and four of the defect's structures in DD-RSH-CAM, on the same lattice. The perfect cell's atoms moved by up to 0.06 Å, which gained 0.25 eV, and the defect's structures were given the same moves beforehand. The valence-band top and the gap of 6.72 eV are DD-RSH-CAM's by our DFT code for the crystal's own cell, whose atoms were relaxed likewise, but on a k-mesh and with its symmetry kept. That widened the gap by 0.06 eV. DD-RSH-CAM's share of exact exchange falls from 100% at short range to 20% at long range, which is the inverse of the crystal's electronic permittivity, and is half way between at 0.3 Å. Where a band edge is made of d levels whose shell isn't full, DD-RSH-CAM's gap can be far too wide: by 1 to 3 eV in the monoxides from MnO to NiO (Liu et al., 2020, J. Phys.: Condens. Matter 32, 015502). In our tests it is 0.7 eV too wide in TiO₂, whose shell is empty, and in LiCoO₂, whose cobalt has no moment, it is 6.5 eV where HSE06 gives 4.2.", "At each structure's end our DFT code searched for a lower electronic state, with the net spin free. The atoms were held in that search, so it can miss a state that is lower only once they have moved. For the states that count it found none more than 0.03 eV lower.", "With r²SCAN, VASP also relaxed the states that are stable or nearly so in a larger supercell, of 192 atoms whose images lie 14.3 Å apart, and corrected them likewise. That changed their energies by −0.03 eV at 0, +0.01 eV at −1 and −0.02 eV at −2. DD-RSH-CAM wasn't run in that cell, and its energies at those charges are given the same changes. Any other charge takes the change of the nearest one that was repeated without a trapped carrier. Where its own hole is spread and not trapped, that state takes the change of the one without it.", "As the Fermi level rises through the gap, the defect's charge goes from 0 to −2. (0/−2) lies 1.80 eV above the valence-band top and 4.92 eV below the conduction-band bottom. It takes more than one electron at once (negative U), and there the charge −1 lies 0.11 eV higher. No positive state was found to be stable in the gap.", "Counting from the valence-band top, the study from r²SCAN's energies, in HSE06's gap of 5.7 eV, has (0/−1) unsettled at 0.84 eV; (−1/−2) at 1.04 eV. That puts (−1/−2) 4.66 eV below HSE06's conduction-band bottom. That study's energy at a charge of −1 isn't plain r²SCAN's, whose self-interaction tends to spread a carrier. The trapped hole's energy is taken from its orbital, as calculated in the same structure without that carrier.", "At a charge of −2, it has 7 O at 2.20 to 2.44 Å, where Zr had 7 O at 2.03 to 2.29 Å. At a charge of 0, it has 7 O at 2.12 to 2.38 Å, where Zr had 7 O at 2.03 to 2.29 Å, and one O atom has moved 1.0 Å off its site, and two O have formed a bond of 1.45 Å.", "The defect's own relaxation in DD-RSH-CAM gained 0.07 eV at 0, 0.04 eV at −1 and 0.02 eV at −2. With self-interaction taken out, the study in r²SCAN traps a hole 1.04 eV from the valence-band top, at a charge of −1. Methods can differ by half an eV or more on such a carrier, even on one structure.", "The following capture's numbers are only for information, and aren't settled, since one of its two states isn't counted as stable. At a charge of 0 the defect can capture an electron from the conduction-band bottom, which frees 4.80 eV. The atoms then move, by 6.0 amu^½ Å in mass-weighted distance, and give 4.69 eV to phonons, so the emission peaks at 0.12 eV. Of that relaxation, 0.28 eV is the correction for the cell's size, mostly for the ions' polarisation beyond it. The motion and its forces are only those within the cell. By the forces that set off that motion, the phonons' mean energy is 45 meV, and so the Huang–Rhys factor is 105. That makes the band 1.08 eV wide at half its height in the cold, and 1.29 eV at 300 K. The two states' parabolas cross 0.00 eV up, which is the classical barrier to capture without light. Any error in DD-RSH-CAM's gap passes into these energies. This capture is at the level (0/−1), 1.92 eV above the valence-band top and 4.80 eV below the conduction-band bottom. That isn't among the levels above, since the state at a charge of −1 misses being stable by 0.11 eV where it comes nearest. In that state, with one unpaired electron and 82% of the atoms' spin on one O, it has 7 O at 2.23 to 2.43 Å, where Zr had 7 O at 2.03 to 2.29 Å."]}, "run_times": ["HSE06 single point, with a search for lower states, in our DFT code, 2 runs (96 atoms): 774 to 1,186 s each on 8 vCPUs (AMD EPYC, Intel Xeon).", "HSE06 relaxation, with a search for lower states, in our DFT code, 5 runs (96 atoms): 505 to 4,528 s each on 8 vCPUs (AMD EPYC, Intel Xeon).", "HSE06 band edges of the host in our DFT code (12 atoms): 17 s on 16 vCPUs (AMD EPYC).", "HSE06 relaxation of the host's own cell in our DFT code (12 atoms): 60 s on 8 vCPUs (Intel Xeon).", "HSE06 band edges of the host in our DFT code (12 atoms): 54 s on 8 vCPUs (Intel Xeon).", "DD-RSH-CAM single point, with a search for lower states, in our DFT code, 2 runs (96 atoms): 1,252 to 2,844 s each on 8 vCPUs (AMD EPYC, Intel Xeon).", "DD-RSH-CAM relaxation, with a search for lower states, in our DFT code, 5 runs (96 atoms): 1,147 to 8,609 s each on 8 vCPUs (AMD EPYC, Intel Xeon).", "DD-RSH-CAM band edges of the host in our DFT code (12 atoms): 31 s on 16 vCPUs (AMD EPYC).", "DD-RSH-CAM relaxation of the host's own cell in our DFT code (12 atoms): 119 s on 8 vCPUs (AMD EPYC).", "DD-RSH-CAM band edges of the host in our DFT code (12 atoms): 67 s on 8 vCPUs (AMD EPYC).", "HSE06 single point of a reference in our DFT code, 2 runs (1 to 2 atoms): 13 to 41 s each on 8 vCPUs (AMD EPYC).", "r²SCAN single point, with a search for lower states, in our DFT code, 4 runs (96 atoms): 56 to 208 s each on 8 vCPUs (AMD EPYC, Intel Xeon).", "r²SCAN single point of a reference in our DFT code, 2 runs (1 to 2 atoms): 3 to 8 s each on 8 vCPUs (AMD EPYC)."]}